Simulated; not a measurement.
{"material": "amorphous Si₇₁H₂₉ at 2.209 g/cm³", "family": "covalent amorphous films", "design": {"base": "Si", "second": "H", "second_percent": 29, "third": null, "third_percent": 0, "fourth": null, "fourth_percent": 0, "packing": 101}, "nominal_atomic_percent": {"H": 29.0, "Si": 71.0}, "method": "One cell of this glass, which learned potentials quenched from the melt and DFT then relaxed. One cell's values scatter about the glass's. Springs hindered gas molecules from forming while it was hot, and where there is Si they also hinder any O from bonding to C or H. The density is an input. So fast a quench leaves far more dangling bonds than a real film has, and the composition may really crystallise or unmix. VASP then calculated the cells in r²SCAN+rVV10 at one k-point, without spin. A cell counts as relaxed if no force is over 0.15 eV/Å. A learned potential proposes how the ions follow a strain or a field, and directions in which it slides are pinned. That can leave one cell's modulus a fifth too high. The moduli are Voigt's averages, an upper bound. Neighbours are counted within 0.4 Å of the sum of their covalent radii but not across four-membered rings, and their means are over the atoms other than hydrogen. The mean bond length averages each kind of bond's median, and leaves out bonds to hydrogen. The formation energy is from the elements' crystals and molecules, whose runs had their own cutoff and k-meshes, with no correction. The electrons' responses are plain r²SCAN's. The spectrum is of independent electrons on a finer mesh, with the empty bands raised by HSE06's shift. The index is at 633 nm, from ε∞ in a finite field, with that spectrum's dispersion. A defect's absorption can pull a cell's index below √ε∞.", "check_against_measurements": {"summary": "Against measurements on deposited films, at their measured densities, this method's mean error, and its root-mean-square error in a change, were: Young's modulus 15% high and 31% (9 cases, and 4 with no value); index 31% high and 76% (10 cases, and 7 with no value); dielectric constant κ 4% low and 23% (13 cases, and 1 with no value). Over amorphous materials of all sorts, they were 1% high and 2% for 50 bond lengths, and 1% high and 13% for 53 coordination numbers. The index did no better than predicting no change. No formation energy or thermal conductivity was compared.", "properties": {"Young's modulus": {"bar": "missed, with an error in a change of 31%, against a bar of 22% and 143% for predicting no change", "least_change_taken_as_resolved": "37%"}, "dielectric constant κ": {"bar": "missed, with an error in a change of 23%, against a bar of 15% and 40% for predicting no change", "least_change_taken_as_resolved": "27%"}, "mean bond length": {"bar": "missed, with an error in a change of 2.7% among films, against a bar of 2% and 22% for predicting no change", "least_change_taken_as_resolved": "4%"}, "mean coordination number": {"bar": "missed, with an error in a change of 13% (15% among films), against a bar of 10% and 69% for predicting no change", "least_change_taken_as_resolved": "17%"}}, "failed": {"refractive index": "an error in a change of 76%, against a bar of 3.5% and 18% for predicting no change"}}, "atoms_in_the_cell": {"H": 36, "Si": 88}, "density_g_per_cm3": 2.209, "youngs_modulus_gpa": 77.655, "mean_coordination": 4.0, "mean_bond_length_angstrom": 2.331, "formation_energy_ev_per_atom": 0.251, "pressure_gpa": 4.183, "bulk_modulus_gpa": 60.872, "shear_modulus_gpa": 30.16, "failures": [], "structure_from_the_learned_potential": {"cubic_cell_side_angstrom": 12.353, "positions_angstrom": {"H": [[4.721, 12.052, 10.007], [10.805, 10.977, 6.915], [1.467, 2.522, 5.111], [6.151, 9.832, 2.54], [3.839, 2.55, 5.51], [0.639, 0.878, 5.741], [2.55, 0.563, 6.003], [5.636, 0.507, 8.393], [9.76, 9.506, 8.945], [10.894, 12.169, 10.679], [10.407, 1.624, 9.59], [11.217, 3.224, 2.972], [8.113, 10.399, 5.923], [7.419, 0.861, 9.765], [3.557, 1.138, 8.117], [2.53, 11.193, 7.262], [7.065, 11.661, 10.918], [2.419, 10.435, 4.793], [0.176, 10.807, 3.922], [8.298, 8.649, 6.997], [1.294, 3.497, 7.182], [7.461, 9.729, 8.982], [11.267, 9.095, 7.503], [1.522, 0.833, 7.905], [0.268, 2.633, 8.918], [10.556, 7.312, 8.413], [9.969, 11.274, 4.677], [11.513, 0.797, 7.81], [9.248, 0.518, 8.503], [0.291, 8.521, 3.285], [6.429, 10.767, 7.703], [9.158, 0.644, 11.554], [6.685, 9.811, 12.306], [1.698, 0.041, 2.906], [5.001, 9.41, 6.265], [0.514, 9.652, 5.822]], "Si": [[0.312, 3.95, 0.772], [5.842, 3.315, 8.344], [1.872, 3.104, 2.292], [9.723, 10.176, 11.994], [5.397, 6.861, 3.964], [8.595, 7.326, 6.376], [10.702, 4.408, 8.515], [10.234, 7.918, 4.771], [0.612, 10.206, 9.762], [7.073, 5.285, 11.535], [4.346, 0.613, 1.175], [11.768, 7.31, 10.595], [1.555, 4.388, 11.203], [10.755, 5.954, 3.647], [1.521, 3.852, 4.448], [3.188, 7.597, 3.791], [3.128, 7.529, 10.047], [9.243, 5.001, 0.344], [3.633, 5.456, 10.89], [10.853, 6.685, 0.203], [6.425, 3.039, 11.598], [1.01, 0.86, 12.353], [8.593, 2.016, 4.031], [7.326, 3.616, 2.924], [7.238, 0.136, 3.769], [2.198, 6.332, 2.097], [8.742, 5.43, 2.561], [2.469, 8.159, 0.746], [10.877, 1.825, 3.382], [3.528, 1.162, 5.071], [1.858, 6.091, 8.295], [0.266, 9.911, 2.734], [11.878, 8.634, 6.246], [4.283, 2.692, 0.111], [7.481, 2.336, 9.707], [6.51, 4.012, 6.182], [3.359, 8.069, 7.694], [10.194, 11.95, 5.983], [3.827, 4.402, 1.822], [0.161, 5.352, 9.638], [7.486, 2.19, 1.082], [8.538, 2.816, 6.194], [10.794, 3.338, 6.476], [8.146, 7.616, 1.939], [3.356, 9.888, 3.759], [6.712, 8.524, 9.393], [6.519, 6.389, 5.996], [6.059, 8.365, 2.286], [11.947, 4.86, 5.232], [2.529, 10.233, 8.399], [5.322, 10.104, 4.963], [10.602, 3.278, 12.113], [0.462, 6.568, 6.497], [6.429, 12.199, 7.347], [5.517, 7.177, 7.948], [9.573, 1.375, 0.438], [10.794, 9.381, 10.003], [0.018, 12.284, 10.53], [12.25, 5.975, 1.893], [5.449, 5.316, 9.419], [2.61, 6.857, 5.812], [0.307, 1.18, 8.661], [7.619, 10.337, 4.52], [2.651, 4.01, 7.563], [9.427, 6.348, 8.352], [3.762, 10.96, 10.332], [5.483, 0.035, 5.268], [3.703, 2.412, 8.87], [1.336, 8.454, 11.119], [5.229, 4.494, 3.788], [9.781, 2.91, 9.965], [9.195, 9.264, 3.206], [5.082, 5.828, 0.335], [7.507, 11.053, 12.198], [2.786, 11.707, 0.023], [8.559, 0.69, 7.201], [10.64, 10.541, 1.755], [11.61, 1.345, 5.528], [6.589, 0.106, 1.538], [11.332, 0.431, 1.575], [3.459, 4.698, 5.476], [4.904, 8.977, 10.729], [2.313, 10.205, 1.716], [8.159, 6.992, 10.313], [9.046, 8.021, 12.239], [4.736, 8.07, 0.465], [2.51, 2.313, 10.992], [2.801, 1.047, 2.873]]}}, "structure_relaxed_by_dft": {"cubic_cell_side_angstrom": 12.353, "positions_angstrom": {"H": [[4.678, 12.133, 10.028], [10.855, 10.926, 6.889], [1.438, 2.532, 5.247], [6.187, 9.859, 2.464], [3.833, 2.566, 5.534], [0.674, 0.804, 5.708], [2.533, 0.56, 6.007], [5.678, 0.553, 8.396], [9.715, 9.493, 8.948], [10.856, 12.19, 10.641], [10.417, 1.634, 9.585], [11.231, 3.189, 2.923], [8.097, 10.363, 5.916], [7.485, 0.925, 9.678], [3.64, 1.167, 8.042], [2.498, 11.219, 7.247], [7.113, 11.78, 10.874], [2.412, 10.384, 4.807], [0.101, 10.806, 3.935], [8.342, 8.652, 7.016], [1.338, 3.507, 7.234], [7.478, 9.729, 8.968], [11.202, 9.085, 7.524], [1.584, 0.863, 7.961], [0.26, 2.669, 8.878], [10.615, 7.291, 8.368], [9.953, 11.259, 4.67], [11.56, 0.752, 7.82], [9.276, 0.427, 8.555], [0.311, 8.49, 3.346], [6.29, 10.723, 7.729], [9.159, 0.632, 11.552], [6.68, 9.866, 12.183], [1.738, 12.347, 2.932], [4.915, 9.46, 6.228], [0.48, 9.686, 5.853]], "Si": [[0.333, 3.891, 0.779], [5.909, 3.396, 8.372], [1.866, 3.085, 2.352], [9.732, 10.161, 11.968], [5.419, 6.847, 3.935], [8.609, 7.319, 6.389], [10.738, 4.387, 8.503], [10.243, 7.919, 4.763], [0.577, 10.274, 9.78], [7.144, 5.311, 11.574], [4.348, 0.576, 1.17], [11.761, 7.294, 10.598], [1.54, 4.355, 11.205], [10.752, 5.937, 3.659], [1.469, 3.817, 4.5], [3.234, 7.585, 3.736], [3.071, 7.6, 10.031], [9.261, 5.005, 0.405], [3.557, 5.522, 10.864], [10.889, 6.677, 0.22], [6.468, 3.076, 11.632], [0.934, 0.858, 0.095], [8.613, 1.984, 4.062], [7.315, 3.574, 2.955], [7.252, 0.121, 3.757], [2.222, 6.303, 2.058], [8.73, 5.405, 2.61], [2.427, 8.163, 0.732], [10.892, 1.81, 3.402], [3.533, 1.175, 5.099], [1.88, 6.085, 8.283], [0.241, 9.873, 2.77], [11.853, 8.656, 6.274], [4.301, 2.678, 0.116], [7.522, 2.399, 9.739], [6.51, 4.003, 6.168], [3.336, 8.125, 7.631], [10.223, 11.913, 5.982], [3.818, 4.391, 1.773], [0.188, 5.35, 9.639], [7.499, 2.176, 1.109], [8.522, 2.749, 6.259], [10.784, 3.289, 6.482], [8.13, 7.583, 1.899], [3.347, 9.881, 3.744], [6.726, 8.527, 9.397], [6.517, 6.394, 5.994], [6.053, 8.384, 2.256], [11.909, 4.853, 5.273], [2.49, 10.279, 8.406], [5.299, 10.138, 4.938], [10.592, 3.258, 12.16], [0.437, 6.587, 6.513], [6.424, 12.154, 7.371], [5.492, 7.238, 7.927], [9.567, 1.339, 0.456], [10.793, 9.357, 9.971], [12.338, 12.349, 10.558], [12.268, 5.95, 1.911], [5.351, 5.378, 9.427], [2.547, 6.919, 5.743], [0.334, 1.205, 8.673], [7.595, 10.313, 4.515], [2.714, 4.034, 7.535], [9.478, 6.331, 8.326], [3.744, 11.011, 10.34], [5.496, 0.066, 5.279], [3.767, 2.424, 8.833], [1.286, 8.503, 11.118], [5.229, 4.481, 3.793], [9.828, 2.931, 9.997], [9.169, 9.24, 3.196], [5.104, 5.852, 0.241], [7.539, 11.092, 12.125], [2.729, 11.702, 0.052], [8.585, 0.586, 7.245], [10.625, 10.462, 1.749], [11.648, 1.309, 5.542], [6.599, 0.08, 1.517], [11.273, 0.353, 1.616], [3.413, 4.757, 5.428], [4.897, 9.017, 10.718], [2.277, 10.196, 1.737], [8.199, 6.971, 10.276], [9.085, 7.998, 12.224], [4.707, 8.086, 0.446], [2.553, 2.314, 10.963], [2.814, 1.038, 2.886]]}}, "run_times": ["melt and quenches on learned NEPs in LAMMPS, and an anneal on PET-MAD-S 1.6, 6 runs (124 to 125 atoms): 6,693 to 6,992 s each on 4 vCPUs (AMD EPYC).", "r²SCAN+rVV10 relaxation in VASP, 6 runs (124 to 125 atoms): 278 to 870 s each on 16 vCPUs (AMD EPYC, Intel Xeon).", "r²SCAN response to a field in VASP, 3 runs (124 to 125 atoms): 930 to 1,624 s each on 16 vCPUs (AMD EPYC, Intel Xeon).", "r²SCAN+rVV10 force constants in VASP, 3 runs (124 to 125 atoms): 356 to 966 s each on 16 vCPUs (AMD EPYC, Intel Xeon).", "r²SCAN+rVV10 elastic constants in VASP, 6 runs (124 to 125 atoms): 681 to 1,319 s each on 16 vCPUs (AMD EPYC, Intel Xeon).", "HSE06 levels in VASP, 4 runs (124 to 125 atoms): 91 to 138 s each on 16 vCPUs (AMD EPYC).", "r²SCAN optical spectrum in VASP, 4 runs (124 to 125 atoms): 281 to 465 s each on 16 vCPUs (AMD EPYC, Intel Xeon).", "r²SCAN response to a field in VASP, with no result: 67 s on 16 vCPUs (AMD EPYC)."]}